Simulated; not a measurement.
{"formula": "Rb2ThRe2N6", "space_group": "C2/m", "property": "effective masses", "method": {"name": "r²SCAN without spin–orbit coupling or phonons, as the bare bands' conductivity masses, averaged over each edge's carriers at 300 K", "program": "The DFT code and BoltzTraP2 26.3.1", "known_error": "We have no test on the bands of thorium, whose masses depend strongly on the functional."}, "notes": ["A carrier's mass is the harmonic mean over directions.", "The distance to the next band is the least at one k-point, among the states within 0.1 eV of the edge.", "In reality an actinide's 5f bands are much changed by spin–orbit coupling and by correlation, which are left out, so the figures for any edge that is made of them are only a rough guide.", "Coordinates of k are in the reciprocal axes of the conventional cell.", "The remaining notes are on the crystal's structure and ground state.", "The gap in r²SCAN is typically 20 to 30% too narrow, by our tests."], "structure": {"cell": {"a": 11.014, "b": 6.316, "c": 7.418, "beta": 121.36}, "sites": [["Rb", "4i", 0.2126, 0, 0.6726], ["Th", "2a", 0, 0, 0], ["Re", "4i", 0.4437, 0, 0.2897], ["N", "4i", 0.2584, 0, 0.1844], ["N", "8j", 0.0106, 0.2642, 0.2432]], "relaxed_in": "r²SCAN", "starting_structure": "a calculated one from the Alexandria database"}, "values": {"electron_mass_mₑ": 0.84, "electron_masses_by_direction_mₑ": {"along b": 0.59, "at 4° from c": 0.67, "at 4° from the normal to the bc plane": 2.6}, "electron_density_of_states_mass_mₑ": 1.6, "effective_density_of_conduction_states_at_300_K_per_cm3": 4.9e+19, "conduction_bottom_at": "zone-boundary point k = (0.5, 0.5, 0)", "distance_to_the_next_conduction_band_eV": 0.93, "hole_mass_mₑ": 1.5, "hole_masses_by_direction_mₑ": {"along b": 0.99, "at 2° from a": 1.1, "at 2° from the normal to the ab plane": 13}, "hole_density_of_states_mass_mₑ": 2.1, "effective_density_of_valence_states_at_300_K_per_cm3": 7.5e+19, "valence_top_at": "Γ", "distance_to_the_next_valence_band_eV": 0.26}, "ground_state": {"method": "r²SCAN", "program": "dft", "energy_above_hull_meV_per_atom": 33, "magnetic_order": "none"}, "run_times": {"this_property": ["r²SCAN single point with band energies (11 atoms, 45 k-points, bands at 80 k-points): 24 s on 4 vCPUs (Intel Xeon).", "r²SCAN single point with band energies, 4 runs (11 atoms, 45 k-points): from 6 s (bands at 291 k-points) to 10 s (bands at 320 k-points) on 16 vCPUs, summing to 36 s.", "BoltzTraP2, band interpolation and Boltzmann transport (11 atoms, 4 bands, 597 irreducible k-points): 7 s on 4 vCPUs (AMD EPYC).", "Together these used 12 vCPU-minutes."]}}